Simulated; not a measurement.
{"title": "A matched pair for the selective deposition of Ru: Ru(tmm)(CO)₃, with CF₃COOH as the inhibitor, on TiN(100) and on SiO₂", "precursor": "Ru(tmm)(CO)₃ [tricarbonyl(trimethylenemethane)ruthenium]", "inhibitor": "CF₃COOH [trifluoroacetic acid]", "co-reactant": "H₂ [hydrogen]", "series": ["Selective deposition: each precursor, after CF₃COOH [trifluoroacetic acid], on two surfaces. The first is bare TiN(100), and the second is amorphous SiO₂ with 4.1 OH per nm²", "Selective deposition: Ru(tmm)(CO)₃ [tricarbonyl(trimethylenemethane)ruthenium], after each inhibitor, on two surfaces. The first is bare TiN(100), and the second is amorphous SiO₂ with 4.1 OH per nm²"], "method": "Plane-wave PAW DFT, on periodic slabs. Learned potentials quenched any glass and proposed the poses and paths, and r²SCAN+rVV10 refined the lowest, so it gives the structures, bond lengths and charges. The other functionals' energies are single points on those structures, with hybrids only where the slab has a gap. A lower pose or path may exist, and only a few sorts of first reaction were searched. On a layer those were up to three sorts at what is left of the surface, and one attack on the inhibitor.", "known_errors": "Such calculations failed our test of whether they predict a measured selectivity. A kinetic rule, which we fixed beforehand, turned their energies into a call of growth on one surface, on the other, or with no selectivity. It was right for 22 of 50 published cases (44%), where always saying “no selectivity” is right for 25. Of the 25 selective cases it got 6 and had 3 backwards, and it called 9 of the other 25 selective. Where all the functionals agreed it was right for 19 of 38. On 24 further cases it got 11, as does that same guess. This tests the slabs, the energies and that rule together, and says nothing of any one energy's accuracy. The simpler comparisons of rates that are given here weren't tested themselves, and neither they nor the methods' agreement should be read as a forecast of whether or where a film grows. Each surface is one small, ideal patch, which is taken to stay as it is. A rate is that of the most reactive site that was found, however scarce, so a face with few such sites can seem as reactive as one with many. Steps, grain boundaries, dirt, later reactions, the precursor's decomposition in the gas and the growth of nuclei are left out, so a ratio of first steps' rates isn't a film's selectivity. This method's transition states missed our check against measurements: r²SCAN+rVV10 put 18 of 19, mostly of small molecules on silicon and metals, lower against the gas than experiments do, and was off by 0.38 eV on average (76% of their mean size, or 3.7 decades in a rate at 250 °C), and rev-vdW-DF2 by 0.30 eV (59%). A second check judged r²SCAN+rVV10's mean errors by pass marks that we fixed beforehand. Its measurements are mostly of small molecules, and its desorptions mostly of weakly bound ones, near 200 K. The 55 free-energy barriers to desorption from metals were 22% off, mostly too high, which passes, but is no better than guessing one value for all (rev-vdW-DF2 was 30% off, mostly too low, and misses). Without Au and Ag r²SCAN+rVV10's error is 32%, which would miss. The 31 on bare oxides and graphite were 18% off, which passes (rev-vdW-DF2 was 29% off, and misses). The 20 prefactors of desorption were 1.5 decades off, mostly too high, which only just passes, but is no better than guessing one value for all. The 16 free-energy barriers to a first reaction on metals were 26% off, mostly too low, which misses (rev-vdW-DF2 was 26% off, mostly too low, and misses). The 14 free-energy barriers to a layer's decomposition on metals were 51% off, mostly too high, which misses, and is no better than guessing one value for all (rev-vdW-DF2 was 50% off, and misses). The worst was four times too high, in a perfect layer that left its fragments no free site, and 3 more layers gave no value. The 10 chances that a precursor reacts at a collision were 4.2 decades off, too high in 8, which misses, and is no better than guessing one value for all (rev-vdW-DF2 was 4.0 decades off, too high in 8, and misses). About half of those references are our estimates from the dose that saturates a face, whereas the calculation is for its best site. The 12 chances that H₂ or CH₄ reacts at a collision with a metal were 1.6 decades off, too high in 12, which passes (rev-vdW-DF2 was 1.0 decades off, too high in 10, and passes). The 43 full layers' densities were 27% off, which misses. On metals the outcome was right for 42 of 43 molecules that react on heating, and 18 of 27 that leave whole, which misses. Another 5 of its slowest cases hadn't ended. No rate was checked for a precursor of Mo, Ru or Hf, on a native oxide, or for any precursor on a layer. The SiO₂ slab isn't in its lowest form. The values here count from the slab as it was prepared, unless they say otherwise.", "definitions": "Energies are electronic ones, in eV, with no zero-point term. A binding energy, a top and a reaction energy count from the surface and the molecule apart, and are negative where they lie lower. A reaction's top is its highest saddle, or what stands in for one, and its products may lie higher still. Its barrier is that top above the whole molecule's bound state, as it's given. No barrier was searched between that state and the gas or a path's start, so the desorption barrier is taken as the binding's size. A reaction's values are those of the site where its path was followed, and its product may lie lower at another. A table of the fastest reaction's rates takes each method's own fastest at each temperature. But on a layer each reaction's way in from the gas was followed too, and gives the top where it's the harder step. A layer's loss counts from the intact layer, with any co-reactant apart. It's that of one of the better-held molecules, so a weaker one may go sooner, and the last ones later. A method that has no value for it is given r²SCAN+rVV10's in the fates. Those and the uptakes are a freshly dosed layer's, before any co-reactant. A star marks what is bound to the surface, and ·H a molecule or ligand that has taken up a hydrogen.", "rates": {"about": "Rates are by transition-state theory, from each named method's energies on r²SCAN+rVV10's structures, with a value for each temperature. The spread is the range of the methods' logarithms. rev-vdW-DF2 and optB88-vdW are close kin, so their agreement shows little. Gases are ideal, with their translation, rigid rotation, symmetry number and spin. Calculated vibrations are r²SCAN+rVV10's harmonic ones, of the whole molecule and of the surface's light atoms that it engages. A small imaginary one counts as real, and any under 50 cm⁻¹ is raised to that. Estimated vibrations come from a rule of ours, which turns a gas's rigid motions into soft vibrations and is fitted to calculated ones, so their prefactors are only typical ones. On 919 calculated states, most of them outside that fit, it misses the free energy's thermal part by 12% on average (about 13-fold in a rate at 280 °C), and by far more with bulky ligands, so it's shifted to match a like calculated state where there is one. For a bulky precursor that is bonded or reacting on an insulator's layer, that shift instead comes from fits of ours to how tightly its structure is held, made on about 4,000 calculated states. With each face left out in turn, they miss those states' thermal part by 5% on average (about threefold in a rate at 250 °C). They're less sure in the most crowded states, and at a top that is no saddle. On a conductor's layer the same fits are used, and are less sure, since they were made on insulators. They're corrected there by half of their mean miss on the clean face, for that precursor or else for others. Every site is taken to cover 0.2 nm², to match the calculated one, to ignore its neighbours and to trap each molecule that strikes it while it's empty. Desorption follows from that by detailed balance. “At once” marks a constant over kT/h, about 10¹³ s⁻¹, where this theory fails and no spread is given. A reaction's rate is how fast an unreacted site is converted for good, if that were its only reaction. A product can fall back until its by-product leaves, or until a further step uses it up, which is assumed to take a second. Only the time that a site spends unreacted is counted, so a rate can exceed that step's. A reaction with no barrier, whose product lies below the bound molecule, is taken straight from the gas, with no wait as that molecule, so its rate is an upper limit. A layer's group that leaves as a molecule counts as lost only once it's in the gas. An H atom that splits off an arriving molecule on a metal is assumed not to return. The rate includes the wait for a molecule, so it can't exceed the collisions, and methods that all reach that limit may still differ on the barrier. Tunnelling, other conformers and a weakly bound molecule's free gliding are left out, so the spread isn't the whole error. These are single steps on an ideal face, and not rates of growth.", "celsius": [150, 250, 350], "pressures_Pa": {"precursor": 10, "inhibitor": 100, "co-reactant": 100}}, "surfaces": {"TiN(100)": {"is": "bare TiN(100)", "work_function_eV": {"r²SCAN+rVV10": 2.79}}, "SiO₂": {"is": "amorphous SiO₂ with 4.1 OH per nm²", "note": "This is one patch of 1.5 nm² of one glass, whose sites differ from each other and from other patches'. It has strained small rings, and hollows about 5 Å deep.", "its_form_here": "These are the values of another form of the surface, 0.02 eV below the prepared one in r²SCAN+rVV10, to which it relaxed once a molecule was taken off.", "slab's_band_edges_from_the_vacuum_eV": {"r²SCAN+rVV10": {"highest_filled": -7.92, "lowest_empty": -1.73}, "HSE06-D3(BJ)": {"highest_filled": -8.86, "lowest_empty": -1.55}}}}, "precursor_on_the_clean_surfaces": {"TiN(100)": {"cell": "1.16 nm², 104 atoms before the gas, 3×3 k-points and 540 eV", "whole_molecule": {"held_by": "2 bonds between its C and the face's Ti and 3 bonds between its O and the face's Ti", "shortest_distances_Å": {"its C to the face's Ti": 2.13, "its O to the face's Ti": 2.13}, "its_most_stretched_bond": "C–O, by 8%", "bader_charge_of_the_bound_molecule_e": -1.15, "binding_energy_eV": {"r²SCAN+rVV10": -1.53, "rev-vdW-DF2": -1.04, "optB88-vdW": -1.26, "spread": "0.49 eV (32%)"}, "vibrations": "calculated", "desorption": {"log10_prefactor_per_second_at_250_C": 19.3, "log10_rate_constant_per_second": {"r²SCAN+rVV10": [1.7, 5.1, 7.4], "rev-vdW-DF2": [7.6, 9.9, 11.4], "optB88-vdW": [5.0, 7.8, 9.6], "spread": [5.9, 4.8, 4.0]}}}, "fastest_reaction_by_r²SCAN+rVV10_at_250_C": {"equation": "Ru(tmm)(CO)₃ → Ru(tmm)(CO)₂* + CO*", "doubts": ["Some of these results are doubtful; see the notes after them."], "sort": "scission of its Ru–CO bond", "lengths_at_its_top_Å": {"Ru–C, parting": 2.74}, "bader_charge_of_the_gas's_atoms_at_its_end_e": -1.15, "reaction_energy_eV": {"r²SCAN+rVV10": -1.75, "rev-vdW-DF2": -1.32, "optB88-vdW": -1.57, "spread": "0.43 eV (25%)"}, "vibrations": "calculated", "log10_prefactor_per_second_at_250_C": 13.1, "notes_on_the_results": {"doubts": ["By r²SCAN+rVV10 at 250 °C its product mostly falls back, so its rate rests on the assumed further step, and would be higher if that is quicker, as when its parts move apart on the metal or one of them desorbs.", "Its reaction energy is that of a lower form of the product, to which no way was calculated."]}}, "other_reactions": [{"equation": "Ru(tmm)(CO)₃ → RuC₇H₆O₃*, with new covalent bonds", "r²SCAN+rVV10": {"reaction_energy_eV": -1.32}, "notes_on_the_results": {"doubts": ["At 250 °C its product mostly falls back."]}}, {"equation": "Ru(tmm)(CO)₃ → C₇H₅O₃Ru* + H*, by C–H scission, with the H going to the face's N", "r²SCAN+rVV10": {"reaction_energy_eV": 0.11}, "notes_on_the_results": {"doubts": ["At 250 °C its product mostly falls back."]}}]}, "SiO₂": {"cell": "1.45 nm², 101 atoms before the gas, 1×1 k-points and 540 eV", "whole_molecule": {"held_by": "1 hydrogen bond between its O and the face's H", "shortest_distances_Å": {"its O to the face's H": 2.04}, "bader_charge_of_the_bound_molecule_e": 0.04, "binding_energy_eV": {"r²SCAN+rVV10": -0.86, "rev-vdW-DF2": -0.73, "optB88-vdW": -1.06, "HSE06-D3(BJ)": -0.93, "ωB97M-V": -0.89, "spread": "0.33 eV (38%)"}, "vibrations": "calculated", "desorption": {"log10_prefactor_per_second_at_250_C": 17.6, "log10_rate_constant_per_second": {"r²SCAN+rVV10": [8.8, 10.5, 11.6], "rev-vdW-DF2": [10.3, 11.7, 12.7], "optB88-vdW": [6.3, 8.5, 9.9], "HSE06-D3(BJ)": [7.9, 9.8, 11.0], "ωB97M-V": [8.4, 10.2, 11.4], "spread": [4.0, 3.2, 2.8]}}}, "fastest_reaction_by_r²SCAN+rVV10_at_250_C": {"equation": "O–H* + Ru(tmm)(CO)₃ → O–Ru(CO)₃(tmm·H)*", "doubts": ["Some of these results are doubtful; see the notes after them."], "sort": "addition of the face's O–H to its tmm ligand and its Ru", "lengths_at_its_top_Å": {"O–H, parting": 1.51, "H–C, forming": 1.3, "Ru–O, forming": 3.41}, "bader_charge_of_the_gas's_atoms_at_its_end_e": 0.73, "reaction_energy_eV": {"r²SCAN+rVV10": -1.23, "rev-vdW-DF2": -1.05, "optB88-vdW": -1.39, "HSE06-D3(BJ)": -1.19, "ωB97M-V": -1.33, "spread": "0.34 eV (28%)"}, "vibrations": "calculated", "log10_prefactor_per_second_at_250_C": 12.0, "notes_on_the_results": {"doubts": ["By r²SCAN+rVV10 at 250 °C its product mostly falls back, so its rate rests on the assumed further step, and would be higher if that is quicker.", "Its reaction energy is that of a lower form of the product, to which no way was calculated."]}}, "other_reactions": [{"equation": "Ru(tmm)(CO)₃ → Ru(tmm)(CO)₂* + CO", "doubts": ["Some of these results are doubtful; see the notes after them."], "r²SCAN+rVV10": {"reaction_energy_with_the_by_product_in_the_gas_eV": 0.93}, "notes_on_the_results": {"doubts": ["Its saddle is very loose, or another motion's."]}}]}}, "inhibitor_on_the_clean_surfaces": {"TiN(100)": {"cell": "1.16 nm², 104 atoms before the gas, 3×3 k-points and 570 eV", "whole_molecule": {"held_by": "1 bond between its O and the face's Ti and 1 bond between its C and the face's Ti", "shortest_distances_Å": {"its O to the face's Ti": 1.88, "its C to the face's Ti": 2.25}, "its_most_stretched_bond": "C–O, by 18%", "bader_charge_of_the_bound_molecule_e": -1.21, "binding_energy_eV": {"r²SCAN+rVV10": -1.7, "rev-vdW-DF2": -1.25, "optB88-vdW": -1.49, "spread": "0.45 eV (26%)"}, "vibrations": "calculated", "desorption": {"log10_prefactor_per_second_at_250_C": 18.3, "log10_rate_constant_per_second": {"r²SCAN+rVV10": [-1.4, 2.4, 4.9], "rev-vdW-DF2": [3.8, 6.6, 8.5], "optB88-vdW": [1.0, 4.3, 6.6], "spread": [5.2, 4.2, 3.6]}}}, "fastest_reaction_by_r²SCAN+rVV10_at_250_C": {"equation": "CF₃COOH → O₂CCF₃* + H*, with the H going to the face's N", "doubts": ["Some of these results are doubtful; see the notes after them."], "sort": "scission of its O–H bond at the face's N", "bader_charge_of_the_gas's_atoms_at_its_end_e": -0.46, "vibrations": "calculated", "notes_on_the_results": {"doubts": ["No barrier was found on the path to its product, so its rate is an upper limit."]}}}, "SiO₂": {"cell": "1.45 nm², 101 atoms before the gas, 1×1 k-points and 570 eV", "whole_molecule": {"held_by": "1 hydrogen bond between its H and the face's O and 1 hydrogen bond between its O and the face's H", "shortest_distances_Å": {"its H to the face's O": 1.69, "its O to the face's H": 1.75}, "its_most_stretched_bond": "O–H, by 3%", "bader_charge_of_the_bound_molecule_e": -0.03, "binding_energy_eV": {"r²SCAN+rVV10": -1.03, "rev-vdW-DF2": -0.92, "optB88-vdW": -1.11, "HSE06-D3(BJ)": -0.98, "ωB97M-V": -0.98, "spread": "0.19 eV (18%)"}, "vibrations": "calculated", "desorption": {"log10_prefactor_per_second_at_250_C": 17.8, "log10_rate_constant_per_second": {"r²SCAN+rVV10": [6.7, 8.9, 10.3], "rev-vdW-DF2": [8.0, 9.9, 11.1], "optB88-vdW": [5.7, 8.0, 9.6], "HSE06-D3(BJ)": [7.4, 9.4, 10.7], "ωB97M-V": [7.3, 9.3, 10.7], "spread": [2.3, 1.9, 1.5]}}}, "fastest_reaction_by_r²SCAN+rVV10_at_250_C": {"equation": "OH* + CF₃COOH → O₂CCF₃* + H₂O", "sort": "condensation of its O–H with the face's O–H group", "lengths_at_its_top_Å": {"O–H, parting": 1.35, "Si–O, parting": 1.81, "H–O, forming": 1.08, "Si–O, forming": 1.92}, "reaction_energy_with_the_by_product_in_the_gas_eV": {"r²SCAN+rVV10": 0.11, "rev-vdW-DF2": 0.14, "optB88-vdW": 0.03, "HSE06-D3(BJ)": 0.11, "ωB97M-V": 0.08, "spread": "0.11 eV (100%)"}, "the_same_with_the_product_settled_to_a_lower_form_which_the_rates_do_not_use_eV": {"r²SCAN+rVV10": -0.07, "rev-vdW-DF2": -0.05, "optB88-vdW": -0.14, "HSE06-D3(BJ)": -0.09, "ωB97M-V": -0.08, "spread": "0.09 eV"}, "desorption_barrier_of_the_by_product_eV": {"r²SCAN+rVV10": 0.67, "rev-vdW-DF2": 0.6, "optB88-vdW": 0.65, "HSE06-D3(BJ)": 0.63, "ωB97M-V": 0.59, "spread": "0.08 eV (12%)"}, "vibrations": "calculated", "log10_prefactor_per_second_at_250_C": 11.6}, "other_reactions": [{"equation": "CF₃COOH → O₂CCF₃* + H*, opening one of the face's Si–O bonds", "doubts": ["Some of these results are doubtful; see the notes after them."], "notes_on_the_results": {"doubts": ["At 250 °C its product mostly falls back.", "A path with a saddle 0.30 eV lower was passed over, for its poorer product or its other stages.", "Its reaction energy is that of a lower form of the product, to which no way was calculated."]}}]}}, "inhibitor_layers": {"TiN(100)": {"form": "a layer of C₂O₂F₃ from CF₃COOH, held by O–Ti bonds (CF₃COOH → C₂O₂F₃* + ½ H₂)", "molecules_in_the_cell": 10, "molecules_per_nm2": 5.6, "height_Å": 4.7, "bonds_to_the_face": {"O–Ti": {"for_each_molecule": 2.0, "mean_Å": 2.05}}, "share_of_the_face_hidden_from_above": 0.94, "widest_opening_from_above_Å": 0.9, "widest_opening_with_one_missing_Å": 3.1, "energy_of_adding_the_first_eV": {"r²SCAN+rVV10": -2.78, "rev-vdW-DF2": -2.46, "optB88-vdW": -2.65, "spread": "0.32 eV (12%)"}, "loss_by_heat": {"equation": "C₂F₃O₂* → C₂F₃O* + O*", "doubts": ["An acid's layer on a metal may also decompose by C–F scission, which wasn't searched, and so may go far sooner than this.", "Some of these results are doubtful; see the notes after them."], "reaction_energy_eV": {"r²SCAN+rVV10": 2.43, "rev-vdW-DF2": 2.5, "optB88-vdW": 2.34, "spread": "0.16 eV (7%)"}, "vibrations": "calculated and estimated", "log10_rate_of_crossing_its_top_per_molecule_per_second": {"r²SCAN+rVV10": [-17.6, -11.7, -7.7], "rev-vdW-DF2": [-18.3, -12.3, -8.2], "optB88-vdW": [-16.7, -11.0, -7.1], "spread": [1.6, 1.3, 1.1]}, "notes_on_the_results": {"doubts": ["By r²SCAN+rVV10 at 250 °C its product mostly falls back, so its rate of crossing is an upper limit on its decomposing by this path.", "In C₂F₃O₂* → C₂F₃O* + O* nothing was followed to the gas. Its products lie where the path ended, which may be far above their lowest places. So the molecule may decompose nearly as fast as it crosses that top.", "The layer is crowded, in that its weakest molecule gains 0.4 eV less than a lone one in r²SCAN+rVV10. Any one molecule's loss can relieve that, so a fast loss may only thin the layer."]}}, "loss_by_H₂": {"equation": "C₂F₃O₂* + H₂ → CF₃COOH + H*", "doubts": ["Some of these results are doubtful; see the notes after them."], "note": "In r²SCAN+rVV10 its top is crossed far faster than this, and the rate is set by the escape of what leaves.", "reaction_energy_with_the_by_product_adsorbed_eV": {"r²SCAN+rVV10": 1.51, "rev-vdW-DF2": 1.58, "optB88-vdW": 1.58, "spread": "0.07 eV (5%)"}, "reaction_energy_with_the_by_product_in_the_gas_eV": {"r²SCAN+rVV10": 3.02, "rev-vdW-DF2": 2.64, "optB88-vdW": 2.93, "spread": "0.38 eV (13%)"}, "vibrations": "calculated", "log10_rate_per_molecule_per_second": {"r²SCAN+rVV10": [-26.6, -19.6, -14.9], "rev-vdW-DF2": [-22.0, -15.9, -11.8], "optB88-vdW": [-25.5, -18.7, -14.2], "spread": [4.6, 3.7, 3.1]}, "notes_on_the_results": {"doubts": ["A stretch of its way has no located saddle, and a higher one may lie there.", "The layer is crowded, in that its weakest molecule gains 0.4 eV less than a lone one in r²SCAN+rVV10. Any one molecule's loss can relieve that, so a fast loss may only thin the layer."]}}}, "SiO₂": {"form": "a layer of C₂O₂F₃ from CF₃COOH, held by O–Si bonds, in place of some of the face's OH (CF₃COOH + OH* → C₂O₂F₃* + H₂O)", "molecules_in_the_cell": 5, "molecules_per_nm2": 3.4, "height_Å": 2.2, "bonds_to_the_face": {"O–Si": {"for_each_molecule": 1.0, "mean_Å": 1.66}}, "hydrogen_bonds": {"the face's O–H to its O": {"for_each_molecule": 0.2, "mean_Å": 1.77}}, "share_of_the_face_hidden_from_above": 0.7, "widest_opening_from_above_Å": 3.2, "widest_opening_with_one_missing_Å": 4.5, "face's_protons_left_in_the_cell": {"O–H": 1}, "energy_of_adding_the_first_eV": {"r²SCAN+rVV10": -0.07, "rev-vdW-DF2": -0.05, "optB88-vdW": -0.14, "HSE06-D3(BJ)": -0.09, "ωB97M-V": -0.08, "spread": "0.09 eV"}, "loss_by_heat": {"equation": "C₂F₃O₂* + H* → CF₃COOH", "doubts": ["Some of these results are doubtful; see the notes after them."], "reaction_energy_with_the_by_product_in_the_gas_eV": {"r²SCAN+rVV10": 1.47, "rev-vdW-DF2": 1.15, "optB88-vdW": 1.31, "HSE06-D3(BJ)": 1.39, "ωB97M-V": 1.44, "spread": "0.32 eV (22%)"}, "vibrations": "calculated", "log10_rate_per_molecule_per_second": {"rev-vdW-DF2": [5.5, 7.8, 8.8], "optB88-vdW": [3.5, 6.3, 8.0], "HSE06-D3(BJ)": [2.6, 5.5, 7.2], "ωB97M-V": [2.0, 5.0, 6.7]}, "notes_on_the_results": {"doubts": ["Another proposed path, which might be lower, came to nothing in DFT.", "The step C₂F₃O₂* + H* → CF₃COOH uses up a cell's 1 remaining acidic H, so by itself it can take at most 1 of its 5 molecules, and only thins the layer.", "The layer is crowded, in that its weakest molecule gains 0.3 eV less than a lone one in r²SCAN+rVV10. Any one molecule's loss can relieve that, so a fast loss may only thin the layer."]}}, "loss_by_H₂": {"equation": "C₂F₃O₂* + H₂ → CF₃COOH + H*", "doubts": ["Some of these results are doubtful; see the notes after them."], "reaction_energy_with_the_by_product_in_the_gas_eV": {"r²SCAN+rVV10": 1.09, "rev-vdW-DF2": 0.88, "optB88-vdW": 1.1, "HSE06-D3(BJ)": 0.84, "ωB97M-V": 1.04, "spread": "0.26 eV (24%)"}, "vibrations": "calculated", "log10_rate_per_molecule_per_second": {"r²SCAN+rVV10": [-19.0, -14.8, -12.0], "rev-vdW-DF2": [-18.2, -14.2, -11.4], "optB88-vdW": [-19.4, -15.1, -12.3], "HSE06-D3(BJ)": [-18.9, -14.7, -11.9], "ωB97M-V": [-21.6, -16.9, -13.7], "spread": [3.4, 2.7, 2.3]}, "notes_on_the_results": {"doubts": ["The layer is crowded, in that its weakest molecule gains 0.3 eV less than a lone one in r²SCAN+rVV10. Any one molecule's loss can relieve that, so a fast loss may only thin the layer."]}}}}, "precursor_on_a_full_layer": {"TiN(100)": {"cell": "1.78 nm², with 230 atoms in the slab and its layer, 2×2 k-points and a cutoff of 570 eV", "not_searched": ["The clean face's reaction Ru(tmm)(CO)₃ → C₇H₅O₃Ru* + H*, by C–H scission, with the H going to the face's N wasn't searched here.", "The clean face's reaction Ru(tmm)(CO)₃ → RuC₇H₆O₃*, with new covalent bonds wasn't searched here."], "whole_molecule": {"held_by": "no bond or hydrogen bond, going by distances", "shortest_distances_Å": {"its C to an inhibitor's F": 3.09}, "height_of_its_Ru_above_the_undisturbed_layer's_highest_heavy_atom_Å": 4.5, "bader_charge_of_the_bound_molecule_e": 0.02, "binding_energy_eV": {"r²SCAN+rVV10": -0.3, "rev-vdW-DF2": -0.21, "optB88-vdW": -0.37, "spread": "0.16 eV (53%)"}, "vibrations": "estimated", "desorption": {"log10_rate_constant_per_second": {"r²SCAN+rVV10": ["at once", "at once", "at once"], "rev-vdW-DF2": ["at once", "at once", "at once"], "optB88-vdW": ["at once", "at once", "at once"]}}}}, "SiO₂": {"note": "These take the layer as given, though r²SCAN+rVV10 doesn't show it to stay at 150 or 250 or 350 °C.", "cell": "1.45 nm², with 126 atoms in the slab and its layer, 1×1 k-points and a cutoff of 570 eV", "whole_molecule": {"held_by": "no bond or hydrogen bond, going by distances", "shortest_distances_Å": {"its H to an inhibitor's O": 2.29}, "height_of_its_Ru_above_the_undisturbed_layer's_highest_heavy_atom_Å": 0.1, "bader_charge_of_the_bound_molecule_e": 0.03, "binding_energy_eV": {"r²SCAN+rVV10": -0.64, "rev-vdW-DF2": -0.5, "optB88-vdW": -0.77, "HSE06-D3(BJ)": -0.52, "ωB97M-V": -0.62, "spread": "0.27 eV (42%)"}, "vibrations": "estimated", "desorption": {"log10_prefactor_per_second_at_250_C": 17.6, "log10_rate_constant_per_second": {"r²SCAN+rVV10": [11.3, 12.5, "at once"], "rev-vdW-DF2": [12.9, "at once", "at once"], "optB88-vdW": [9.7, 11.2, 12.2], "HSE06-D3(BJ)": [12.7, "at once", "at once"], "ωB97M-V": [11.5, 12.7, "at once"], "spread": [3.2, null, null]}}}, "fastest_reaction_by_r²SCAN+rVV10_at_250_C": {"equation": "[C₂F₃O₂]* + Ru(tmm)(CO)₃ → [C₂F₃O₂]Ru(tmm)(CO)₂* + CO, where the inhibitor's group is in square brackets", "doubts": ["Some of these results are doubtful; see the notes after them."], "sort": "an attack at a lone pair of the inhibitor's O", "lengths_at_its_top_Å": {"Ru–C, parting": 2.83, "Ru–O, forming": 2.61}, "reaction_energy_with_the_by_product_in_the_gas_eV": {"r²SCAN+rVV10": 1.17, "rev-vdW-DF2": 1.23, "optB88-vdW": 0.94, "HSE06-D3(BJ)": 1.21, "ωB97M-V": 0.9, "spread": "0.33 eV (28%)"}, "desorption_barrier_of_the_by_product_eV": {"r²SCAN+rVV10": 0.31, "rev-vdW-DF2": 0.33, "optB88-vdW": 0.43, "HSE06-D3(BJ)": 0.33, "ωB97M-V": 0.32, "spread": "0.12 eV (39%)"}, "vibrations": "estimated", "log10_prefactor_per_second_at_250_C": 13.6, "notes_on_the_results": {"doubts": ["Its saddle wasn't followed down to the reactants and the products."]}}, "other_reactions": [{"equation": "Ru(tmm)(CO)₃ → Ru(tmm)(CO)₂* + CO", "doubts": ["Some of these results are doubtful; see the notes after them."], "r²SCAN+rVV10": {"reaction_energy_with_the_by_product_in_the_gas_eV": 1.63}, "notes_on_the_results": {"doubts": ["Its saddle wasn't followed down to the reactants and the products."]}}]}}, "precursor_on_a_layer_with_one_molecule_missing": {"TiN(100)": {"cell": "1.78 nm², with 223 atoms in the slab and its layer, 2×2 k-points and a cutoff of 570 eV", "not_searched": ["The clean face's reaction Ru(tmm)(CO)₃ → C₇H₅O₃Ru* + H*, by C–H scission, with the H going to the face's N wasn't searched here.", "The clean face's reaction Ru(tmm)(CO)₃ → RuC₇H₆O₃*, with new covalent bonds wasn't searched here."], "whole_molecule": {"held_by": "no bond or hydrogen bond, going by distances", "shortest_distances_Å": {"its H to an inhibitor's F": 2.31}, "height_of_its_Ru_above_the_undisturbed_layer's_highest_heavy_atom_Å": 1.8, "bader_charge_of_the_bound_molecule_e": 0.03, "binding_energy_eV": {"r²SCAN+rVV10": -0.69, "rev-vdW-DF2": -0.48, "optB88-vdW": -0.8, "spread": "0.32 eV (46%)"}, "vibrations": "estimated", "desorption": {"log10_prefactor_per_second_at_250_C": 17.6, "log10_rate_constant_per_second": {"r²SCAN+rVV10": [10.6, 12.0, 12.9], "rev-vdW-DF2": ["at once", "at once", "at once"], "optB88-vdW": [9.3, 10.9, 12.0]}}}}, "SiO₂": {"note": "These take the layer as given, though r²SCAN+rVV10 doesn't show it to stay at 150 or 250 or 350 °C.", "cell": "1.45 nm², with 121 atoms in the slab and its layer, 1×1 k-points and a cutoff of 570 eV", "whole_molecule": {"held_by": "no bond or hydrogen bond, going by distances", "shortest_distances_Å": {"its O to an inhibitor's C": 2.82}, "height_of_its_Ru_above_the_undisturbed_layer's_highest_heavy_atom_Å": -0.1, "bader_charge_of_the_bound_molecule_e": 0.02, "binding_energy_eV": {"r²SCAN+rVV10": -0.65, "rev-vdW-DF2": -0.53, "optB88-vdW": -0.8, "HSE06-D3(BJ)": -0.6, "ωB97M-V": -0.67, "spread": "0.27 eV (42%)"}, "vibrations": "estimated", "desorption": {"log10_prefactor_per_second_at_250_C": 17.6, "log10_rate_constant_per_second": {"r²SCAN+rVV10": [11.1, 12.4, "at once"], "rev-vdW-DF2": [12.5, "at once", "at once"], "optB88-vdW": [9.3, 10.9, 12.0], "HSE06-D3(BJ)": [11.8, 12.9, "at once"], "ωB97M-V": [10.8, 13.0]}}}, "fastest_reaction_by_r²SCAN+rVV10_at_250_C": {"equation": "[C₂F₃O₂]* + Ru(tmm)(CO)₃ → [C₂F₃O₂]Ru(tmm)(CO)₂* + CO, where the inhibitor's group is in square brackets", "doubts": ["Some of these results are doubtful; see the notes after them."], "sort": "an attack at a lone pair of the inhibitor's O", "lengths_at_its_top_Å": {"Ru–C, parting": 3.16, "Ru–O, forming": 2.78}, "reaction_energy_with_the_by_product_in_the_gas_eV": {"r²SCAN+rVV10": 1.25, "rev-vdW-DF2": 1.34, "optB88-vdW": 1.03, "HSE06-D3(BJ)": 1.3, "ωB97M-V": 0.98, "spread": "0.36 eV (29%)"}, "desorption_barrier_of_the_by_product_eV": {"r²SCAN+rVV10": 0.18, "rev-vdW-DF2": 0.16, "optB88-vdW": 0.25, "HSE06-D3(BJ)": 0.19, "ωB97M-V": 0.19, "spread": "0.09 eV (50%)"}, "vibrations": "estimated", "log10_prefactor_per_second_at_250_C": 13.5, "notes_on_the_results": {"doubts": ["Its saddle wasn't followed down to the reactants and the products."]}}, "other_reactions": [{"equation": "Ru(tmm)(CO)₃ → Ru(tmm)(CO)₂* + CO", "doubts": ["Some of these results are doubtful; see the notes after them."], "r²SCAN+rVV10": {"reaction_energy_with_the_by_product_in_the_gas_eV": 1.24}, "notes_on_the_results": {"doubts": ["Its saddle wasn't followed down to the reactants and the products."]}}]}}, "comparison": {"about": "These are calculated steps on ideal slabs, and no forecast of whether or where a film grows, even where the methods agree. A rule that we built on such steps called 22 of 50 published cases of selective deposition rightly (44%), where always saying “no selectivity” gets 25. What follows comes from the same states as the rates above. The precursor's uptake is how often an empty site gains it for at least a second. Where the bound molecule stays that long, every collision is assumed to count, less any that a calculated saddle before that state turns back. Otherwise it's the collisions times the chance of its likeliest reaction that leaves its central atom there. It has a range where a product can fall back or carry that atom off, or where the whole molecule, if it ignored its neighbours, would fill most sites but leaves within a second, as the further step that uses that state up takes a second or no time. Where r²SCAN+rVV10 has a by-product leave within that second, its calculated exit is the further step, and gives no range. By our own criterion the inhibitor stays where a lone molecule takes the layer's form within 100 s at 100 Pa, and then can't return to the gas within a second. A form that loses an H to a metal, or an acidic one to a bare metallic nitride's N or a metal's adsorbed O (whose hop to the metal is assumed), stays instead unless it's over 0.2 eV uphill in free energy, with that H adsorbed or gone as H₂ at 0.1 Pa, and always where we lack the H's energy. The layer is then taken to be complete, unless heat removes one of its molecules, or takes one over the top of a scission on a metal (other than a β hydrogen's), within a second, which may only thin it, and the precursor then has no rate. Nor has it where a form that wouldn't last crosses such a top, or loses one of two fragments other than H, sooner than it returns to the gas. Otherwise, where no form stays the surface is taken to be clean, though a few molecules may still break there, and where only another form does, whose layer wasn't calculated, the precursor has no rate. A layer is full by our own cut-off on what a further molecule gains, and a missing molecule's site is as it was before the inhibitor came. Further bonds, cross-links and reactions of a molecule's leftover ligands are left out, and only a few sorts of loss were searched. A form that has given off a by-product is assumed not to return, though on a hydroxylated oxide it might, by taking a neighbouring OH's proton.", "the_inhibitor's_fate": {"TiN(100)": {"note": "These leave out a possible way of decomposing, which wasn't searched.", "r²SCAN+rVV10": ["stays", "stays", "stays"], "rev-vdW-DF2": ["stays", "stays", "stays"], "optB88-vdW": ["stays", "stays", "stays"]}, "SiO₂": {"r²SCAN+rVV10": ["reacts too slowly to stay", "reacts too slowly to stay", "is thinned by heat"], "rev-vdW-DF2": ["reacts too slowly to stay", "reacts too slowly to stay", "reacts too slowly to stay"], "optB88-vdW": ["reacts too slowly to stay", "is thinned by heat", "is thinned by heat"], "HSE06-D3(BJ)": ["reacts too slowly to stay", "reacts too slowly to stay", "reacts too slowly to stay"], "ωB97M-V": ["reacts too slowly to stay", "reacts too slowly to stay", "reacts too slowly to stay"]}}, "log10_of_the_precursor's_uptake_on_TiN(100)_over_that_on_SiO₂": {"without the inhibitor": {"r²SCAN+rVV10": [7.6, "6.8 to 8.0", "3.2 to 9.5"], "rev-vdW-DF2": ["5.3 to 7.1", "2.6 to 7.3", "0.3 to 8.0"], "optB88-vdW": [4.2, "1.8 to 5.7", "-0.4 to 6.8"], "spread": [3.4, 5.0, 3.6]}}, "at_250_C": {"the inhibitor": "By r²SCAN+rVV10, on TiN(100) the inhibitor stays, and on SiO₂ it reacts too slowly to stay. On TiN(100) the layer may decompose far sooner than calculated, by a scission that wasn't searched. On SiO₂ the inhibitor would react in about 10^2.0 s, so a longer dose or a slightly lower barrier would leave some of it. By optB88-vdW, on SiO₂ it is thinned by heat.", "without the inhibitor": "By r²SCAN+rVV10, on TiN(100) the precursor is taken up by reacting (Ru(tmm)(CO)₃ → Ru(tmm)(CO)₂* + CO*), at about 10^3 s⁻¹, or at about 10^4 s⁻¹ if the product of another path (Ru(tmm)(CO)₃ → RuC₇H₆O₃*, with new covalent bonds), which can fall back, is used up at once. On SiO₂ the precursor is taken up by reacting (O–H* + Ru(tmm)(CO)₃ → O–Ru(CO)₃(tmm·H)*), at about 10^-4 s⁻¹. Its calculated uptake is at least tenfold faster on TiN(100) by all 3 methods."}}, "run_times": {"about": "Measured hours of all the calculations that this pair draws on, most of which other records share. A card is a GPU.", "programs": ["dft", "dft", "PET-MAD-S 1.6.0", "dft-python", "simple-dftd3 1.7"], "r²SCAN+rVV10": {"core_hours": 2009.38}, "rev-vdW-DF2": {"core_hours": 193.58}, "optB88-vdW": {"core_hours": 256.01}, "HSE06-D3(BJ)": {"core_hours": 64.84, "card_hours": 0.1}, "ωB97M-V": {"core_hours": 310.46, "card_hours": 0.2}, "searches, and other runs": {"core_hours": 1119.09, "card_hours": 0.33}}}